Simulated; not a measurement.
{"formula": "Sc2Pd2Au", "space_group": "P4/mbm", "property": "electric field gradients and quadrupole couplings", "method": {"name": "r²SCAN", "program": "our DFT code", "known_error": "These runs use's own PAW data, which differ from the ground state's."}, "notes": ["The gradients are for atoms at rest. Vzz is the tensor's principal value of largest size. A coupling is the size of eQVzz/h, for the isotope's tabulated quadrupole moment Q (Stone, IAEA, INDC(NDS)-0833, 2021).", "Spin–orbit coupling is left out, which can move the gradients at and beside Au. In our tests it moved some heavy elements' by next to nothing, and Bi's in Bi₂Se₃ by over half."], "caution": "Some of these results are doubtful; see the notes after them.", "values": {"sites": {"Sc": {"Vzz_1e21_V_per_m2": 2.36, "asymmetry": 0.11, "isotope": "45Sc", "quadrupole_coupling_size_MHz": 12.5, "highest_NQR_line_MHz": 2.68}, "Pd": {"Vzz_1e21_V_per_m2": 10.5, "asymmetry": 0.55, "isotope": "105Pd", "quadrupole_coupling_size_MHz": 168, "highest_NQR_line_MHz": 48.0}, "Au": {"Vzz_1e21_V_per_m2": 28.9, "asymmetry": 0.0, "Vzz_axis": "along c", "isotope": "197Au", "quadrupole_coupling_size_MHz": 382, "highest_NQR_line_MHz": 191}}}, "structure": {"cell": {"a": 7.357, "c": 3.351}, "sites": [["Sc", "4g", 0.1718, 0.6718, 0], ["Pd", "4h", 0.369, 0.869, 0.5], ["Au", "2b", 0, 0, 0.5]], "relaxed_in": "r²SCAN", "starting_structure": "a calculated one from the Alexandria database"}, "ground_state": {"method": "r²SCAN", "program": "our DFT code", "energy_above_hull_meV_per_atom": 55, "magnetic_order": "none"}, "notes_on_the_results": {"notes": ["By Löwdin's projections in our DFT code, Au's d orbitals hold 9.69 electrons, and dxy + dx²−y² − (dxz + dyz)/2 − dz² is −0.05, with z along the axis of Vzz. These counts move charge from anions to cations, so they compare only between sites with like neighbours, and to about 0.03 electron. A positive imbalance makes Vzz more positive, but uneven p orbitals, which aren't counted, often outweigh it.", "The gradient at Pd is what is left of large parts that cancel. In our repeats of gradients over 0.3 × 10²¹ V/m² that passed our other checks, our DFT code's and VASP's sizes differed by over a quarter at 3 of 36 sites of Pd.", "The gradient at Au is less sure than the known error says. Those of linear gold(I) were 11 to 38% too small, and those of square-planar gold(III) up to 1.9 mm/s off, most of all where the measured one is near zero.", "At Sc and Pd, a coarser mesh of k-points may change the gradient by up to a quarter, or by 0.04 × 10²¹ V/m² where it is small."]}, "run_times": {"this_property": ["Our DFT code, r²SCAN single point with electric field gradients (10 atoms, 2,160 k-points): 49 s on 4 vCPUs (Intel Xeon).", "Our DFT code, r²SCAN single point with electric field gradients on a coarser k-mesh as a check (10 atoms, 936 k-points): 41 s on 4 vCPUs (Intel Xeon).", "Our DFT code, r²SCAN single point (10 atoms, 500 k-points): 23 s on 4 vCPUs (Intel Xeon).", "Together these used 7.5 vCPU-minutes."]}}